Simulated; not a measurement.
{"material": "amorphous Hf₄₄Al₃₀Ta₂₆ oxide", "family": "amorphous high-κ oxides", "design": {"base": "Hf", "second": "Al", "second_percent": 30, "third": "Ta", "third_percent": 26, "fourth": null, "fourth_percent": 0, "nitrogen": 0}, "nominal_atomic_percent": {"Al": 10.07, "Hf": 14.77, "O": 66.44, "Ta": 8.72}, "method": "One cell of this glass, which learned potentials quenched from the melt and DFT then relaxed. One cell's values scatter about the glass's. Springs kept the hot anions from pairing. So fast a quench leaves more disorder than a real glass has, and the composition may really crystallise or unmix. VASP then calculated the cells in r²SCAN+rVV10 at one k-point, without spin. A cell counts as relaxed if no force is over 0.15 eV/Å. A learned potential proposes how the ions follow a strain or a field, and directions in which it slides are pinned. That can leave one cell's modulus a fifth too high. The moduli are Voigt's averages, an upper bound. Neighbours are counted within 1.32 times the cation's usual distance to its three nearest anions, and their means are over the cations. The mean bond length averages each kind of bond's median. The formation energy is from the elements' crystals and molecules, whose runs had their own cutoff and k-meshes, with no correction. The electrons' responses are plain r²SCAN's. The spectrum is of independent electrons on a finer mesh, with the empty bands raised by HSE06's shift. Tauc's line is fitted where α is 30,000 to 200,000 per cm, and no gap is given where it ends well below the cells' lowest transitions. The index is at 633 nm, from ε∞ in a finite field, with that spectrum's dispersion.", "check_against_measurements": {"summary": "Against measurements on dense films and bulk glasses of oxides and oxynitrides, this method's mean error, and its root-mean-square error in a change, were: density 1% low and 5% (45 cases); Young's modulus 18% low and 21% (29 cases); index 1% high and 3% (34 cases); dielectric constant κ 3% low and 37% (76 cases); Tauc gap 13% low and 23% (31 cases, and 1 with no value). Over amorphous materials of all sorts, they were 1% high and 2% for 50 bond lengths, and 1% high and 13% for 53 coordination numbers. No formation energy or thermal conductivity was compared.", "properties": {"density": {"bar": "met", "least_change_taken_as_resolved": "12%"}, "Young's modulus": {"bar": "missed, with an error in a change of 21% (23% among films), against a bar of 11% and 64% for predicting no change", "least_change_taken_as_resolved": "26%"}, "refractive index": {"bar": "missed, with an error in a change of 4.1% among films, against a bar of 3.5% and 19% for predicting no change", "least_change_taken_as_resolved": "7%"}, "dielectric constant κ": {"bar": "missed, with an error in a change of 37% (45% among films), against a bar of 15% and 90% for predicting no change", "least_change_taken_as_resolved": "57%"}, "Tauc gap": {"bar": "missed, with an error in a change of 23%, against a bar of 9% and 39% for predicting no change", "least_change_taken_as_resolved": "26%"}, "mean bond length": {"bar": "missed, with an error in a change of 2.7% among films, against a bar of 2% and 22% for predicting no change", "least_change_taken_as_resolved": "4%"}, "mean coordination number": {"bar": "missed, with an error in a change of 13% (15% among films), against a bar of 10% and 69% for predicting no change", "least_change_taken_as_resolved": "17%"}}}, "atoms_in_the_cell": {"Al": 9, "Hf": 14, "O": 64, "Ta": 9}, "density_g_per_cm3": 7.598, "youngs_modulus_gpa": 134.73, "mean_coordination": 5.844, "mean_bond_length_angstrom": 2.016, "formation_energy_ev_per_atom": -3.365, "bulk_modulus_gpa": 100.372, "shear_modulus_gpa": 52.782, "failures": [], "structure_from_the_learned_potential": {"cubic_cell_side_angstrom": 10.576, "positions_angstrom": {"Al": [[3.559, 1.044, 9.618], [2.16, 1.326, 3.615], [8.371, 3.805, 2.363], [4.355, 6.405, 8.166], [6.275, 6.181, 3.552], [8.275, 9.573, 7.73], [7.239, 0.668, 9.521], [7.034, 6.603, 7.608], [8.092, 1.571, 3.793]], "Hf": [[9.738, 7.211, 6.288], [9.872, 5.699, 10.128], [5.84, 0.85, 1.954], [2.244, 7.294, 10.005], [5.111, 9.354, 7.182], [10.231, 0.835, 6.115], [4.08, 3.342, 1.325], [1.826, 9.164, 7.447], [6.611, 3.799, 9.336], [2.163, 4.31, 8.568], [8.189, 4.263, 5.369], [3.85, 4.338, 5.391], [0.641, 3.747, 4.85], [9.331, 2.867, 8.376]], "O": [[7.577, 2.214, 2.206], [2.199, 5.095, 4.493], [6.793, 0.226, 3.644], [2.17, 10.134, 3.612], [2.102, 0.484, 10.367], [0.693, 1.727, 4.514], [5.53, 7.437, 7.216], [9.04, 0.303, 4.613], [7.115, 2.447, 5.036], [3.53, 7.375, 3.547], [9.79, 2.899, 6.347], [4.261, 7.997, 10.41], [3.198, 2.184, 4.822], [8.818, 7.315, 0.09], [9.44, 4.259, 1.035], [5.764, 3.971, 0.477], [6.524, 9.89, 8.553], [10.257, 9.7, 1.043], [4.985, 0.631, 6.181], [3.611, 10.542, 8.156], [2.412, 3.495, 10.576], [8.403, 7.733, 7.866], [4.621, 1.443, 0.339], [1.027, 5.731, 0.766], [8.232, 0.999, 7.335], [0.795, 6.191, 8.763], [8.044, 8.788, 2.436], [7.42, 3.496, 7.251], [1.703, 0.446, 6.503], [9.243, 3.167, 3.835], [3.162, 2.413, 8.508], [7.831, 6.029, 6.184], [5.981, 1.865, 8.657], [0.279, 3.774, 9.42], [2.42, 7.613, 1.427], [6.376, 7.78, 4.306], [5.388, 5.167, 4.66], [5.958, 5.559, 8.591], [3.457, 5.314, 7.091], [1.917, 3.347, 6.611], [2.114, 2.301, 2.141], [1.164, 7.88, 6.035], [4.808, 9.684, 2.132], [5.774, 6.748, 1.963], [1.046, 8.965, 9.324], [0.934, 7.364, 3.565], [7.059, 9.565, 6.205], [0.048, 1.241, 8.461], [4.827, 2.325, 2.792], [10.082, 5.288, 5.525], [10.017, 9.518, 6.97], [3.172, 7.857, 8.182], [9.125, 8.128, 4.769], [8.876, 10.092, 9.46], [8.469, 4.782, 9.044], [10.495, 1.733, 0.668], [7.096, 10.47, 0.561], [3.47, 5.081, 2.122], [3.423, 9.029, 5.894], [0.733, 4.335, 2.778], [8.078, 2.262, 9.789], [3.357, 5.651, 9.525], [7.666, 5.066, 3.41], [4.84, 3.001, 6.611]], "Ta": [[0.317, 0.202, 10.087], [6.47, 1.791, 6.719], [7.585, 9.149, 4.345], [3.268, 1.634, 6.706], [2.286, 8.471, 4.423], [0.805, 3.335, 1.041], [8.555, 9.066, 0.711], [1.886, 5.984, 2.625], [4.4, 7.951, 1.676]]}}, "structure_relaxed_by_dft": {"cubic_cell_side_angstrom": 10.564, "positions_angstrom": {"Al": [[3.562, 1.052, 9.605], [2.154, 1.329, 3.601], [8.359, 3.805, 2.355], [4.347, 6.395, 8.138], [6.288, 6.184, 3.56], [8.275, 9.581, 7.723], [7.204, 0.669, 9.536], [7.025, 6.597, 7.601], [8.09, 1.563, 3.778]], "Hf": [[9.741, 7.176, 6.311], [9.849, 5.691, 10.103], [5.815, 0.867, 1.973], [2.249, 7.292, 9.99], [5.081, 9.336, 7.172], [10.23, 0.832, 6.101], [4.069, 3.357, 1.316], [1.81, 9.158, 7.439], [6.595, 3.782, 9.293], [2.153, 4.311, 8.549], [8.175, 4.24, 5.366], [3.873, 4.315, 5.375], [0.645, 3.744, 4.836], [9.316, 2.85, 8.367]], "O": [[7.556, 2.219, 2.201], [2.215, 5.07, 4.479], [6.783, 0.229, 3.644], [2.164, 10.127, 3.608], [2.11, 0.501, 10.371], [0.683, 1.724, 4.499], [5.527, 7.424, 7.181], [9.04, 0.288, 4.595], [7.117, 2.418, 5.036], [3.536, 7.367, 3.557], [9.795, 2.894, 6.343], [4.258, 8.008, 10.402], [3.167, 2.203, 4.813], [8.799, 7.303, 0.078], [9.422, 4.26, 1.026], [5.752, 3.964, 0.453], [6.51, 9.898, 8.532], [10.234, 9.684, 1.05], [4.94, 0.618, 6.161], [3.584, 10.536, 8.149], [2.411, 3.51, 10.556], [8.374, 7.745, 7.847], [4.621, 1.451, 0.344], [1.022, 5.726, 0.753], [8.274, 0.99, 7.331], [0.775, 6.189, 8.726], [8.039, 8.77, 2.445], [7.409, 3.443, 7.241], [1.702, 0.436, 6.474], [9.227, 3.152, 3.827], [3.175, 2.428, 8.507], [7.844, 6.0, 6.203], [5.958, 1.841, 8.637], [0.275, 3.773, 9.418], [2.422, 7.6, 1.424], [6.378, 7.772, 4.334], [5.42, 5.154, 4.667], [5.947, 5.56, 8.58], [3.463, 5.29, 7.071], [1.921, 3.329, 6.616], [2.109, 2.313, 2.131], [1.175, 7.85, 6.033], [4.789, 9.679, 2.163], [5.793, 6.748, 1.97], [1.055, 8.961, 9.327], [0.926, 7.347, 3.556], [7.034, 9.645, 6.193], [0.073, 1.237, 8.458], [4.807, 2.349, 2.807], [10.078, 5.275, 5.514], [10.026, 9.505, 6.977], [3.181, 7.854, 8.168], [9.123, 8.119, 4.804], [8.857, 10.09, 9.461], [8.455, 4.767, 9.013], [10.46, 1.737, 0.667], [7.063, 10.456, 0.579], [3.48, 5.099, 2.11], [3.411, 9.017, 5.895], [0.717, 4.333, 2.772], [8.053, 2.254, 9.775], [3.35, 5.65, 9.501], [7.675, 5.07, 3.41], [4.857, 2.973, 6.588]], "Ta": [[0.322, 0.204, 10.093], [6.481, 1.707, 6.7], [7.597, 9.145, 4.34], [3.252, 1.644, 6.706], [2.279, 8.46, 4.42], [0.796, 3.346, 1.023], [8.529, 9.052, 0.705], [1.875, 5.972, 2.622], [4.399, 7.943, 1.689]]}}, "run_times": ["melt and quench on the learned potential PET-MAD-S 1.6 (with VASP's single points, to correct its pressure), 6 runs (96 to 104 atoms): 3,065 to 10,351 s each on 4 vCPUs (AMD EPYC, Intel Xeon).", "r²SCAN+rVV10 relaxation in VASP, 6 runs (96 to 104 atoms): 312 to 740 s each on 16 vCPUs (AMD EPYC, Intel Xeon).", "r²SCAN response to a field in VASP, 4 runs (96 to 104 atoms): 1,265 to 1,952 s each on 16 vCPUs (AMD EPYC).", "r²SCAN+rVV10 force constants in VASP, 4 runs (96 to 104 atoms): 544 to 1,479 s each on 16 vCPUs (AMD EPYC).", "r²SCAN+rVV10 elastic constants in VASP, 5 runs (96 to 104 atoms): 825 to 1,589 s each on 16 vCPUs (AMD EPYC, Intel Xeon).", "HSE06 levels in VASP, 4 runs (96 to 104 atoms): 156 to 226 s each on 16 vCPUs (AMD EPYC, Intel Xeon).", "r²SCAN optical spectrum in VASP, 4 runs (96 to 104 atoms): 437 to 869 s each on 16 vCPUs (AMD EPYC).", "r²SCAN+rVV10 elastic constants in VASP, with no result: 1,904 s on 16 vCPUs (AMD EPYC)."]}